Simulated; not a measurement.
{"material": "amorphous Al₀.₇Ti₀.₃O₁.₆₅ on monolayer WSe₂", "family": "amorphous insulators on monolayer channels", "design": {"channel": "WSe2", "host": "Al", "guest": "Ti", "share": 0.3, "nitrogen": 0}, "what": "one periodic stack of amorphous Al₀.₇Ti₀.₃O₁.₆₅ and monolayer WSe₂, with two interfaces", "formula": "Al36Ti16W12H8O90Se24", "method": "A stack is periodic, with one perfect trigonal prismatic sheet of 12 formula units between the two faces of a film of the insulator. The film was melted and quenched alone by the learned potential PET-MAD, with every mass set to 25 u, and four hydrogens on each face, which extra anions balance (two H₂O in an oxide). Restraints kept it within 21 Å, the anions apart, and each hydrogen on an anion near its face. That potential, with D3's dispersion, laid the sheet on the film and set the stack's height. Then r²SCAN+rVV10 relaxed its atoms for up to about eight steps at Γ, and r²SCAN at one other k-point lined up the sheet and the film's middle by the potentials at their atoms. The insulator's edges are medians over 6 cells of the glass alone, which PET-MAD quenched and r²SCAN relaxed. They are from PBE0 with 1/ε∞ of exact exchange, in one snapshot of PET-MAD's zero-point and 300 K vibrations. The sheet is cut from the 2H crystal, as r²SCAN+rVV10 relaxes that. Its edges are the free sheet's in HSE06, each moved as spin–orbit coupling moves r²SCAN's. The code is our DFT code, but for the crystal, the spin–orbit shifts and the glass's ε∞, which are VASP's.", "check_against_measurements": {"summary": "This method failed its check, against 20 barriers for holes by photoemission on MoS₂ and WS₂ of one or more layers. A change of insulator was 1.31 eV off (root mean square), where 0.5 was allowed and predicting no change gives 1.28. The values were 1.0 eV off, and the worst, one each of TiO₂ and ZnO, 2.5 eV. Three changes of channel on silica were 0.95 eV off, against 0.57. Six conduction edges by internal photoemission were from 0.4 eV too low to 1.4 eV too high. These figures are from before hydrogen was tethered to the anions in the melt. The channel's gap, which the barrier for electrons subtracts, is unchecked, as are the density, the permittivity and the bonds.", "properties": {}}, "caveats": ["The barriers rest on the dipoles of the film's faces, which the potential and the assumed amount of hydrogen set, and the standard errors leave that out. The potential feels no long-range field, and nothing keeps a film unpolarised. So a stack's barriers are for the film's middle, between faces whose own can differ by 2 eV. An insulator that is grown on a sheet may meet it quite differently, and its screening of the sheet's gap isn't included.", "A stack has a gap if r²SCAN gives it over 0.3 eV at its one k-point. The others are averaged in, and the mean is unsound if they are the majority.", "By our own rule, a cell is partly crystallised if its cations' strongest Bragg peak is over half a perfect crystal's. Glassy ones have 0.15 to 0.4 of it, and some lie between.", "The hybrid's gaps of these glasses can miss those of real films by about 2 eV either way. Silica's is 9.9 eV against a measured 8.9 (Afanas'ev and Stesmans, 2000).", "The quick quench leaves defects in some films, such as molecules of water, or silicon with under four anions."], "this_stack": {"electron_barrier_ev": 0.557, "hole_barrier_ev": 3.735, "r2scan_gap_at_one_k_point_ev": 0.955}, "mean_of_all_stacks": {"electron_barrier_ev": 0.297, "hole_barrier_ev": 3.999, "percent_with_a_gap": 87.5}, "partly_crystallised": false, "strongest_bragg_peak_of_the_cations": 0.173, "closest_pair_across_without_hydrogen": {"atoms": "Se–O", "angstrom": 3.01}, "hydrogens_on_no_anion": 0, "oxygens_with_two_or_more_hydrogens": 0, "quench_ps": 15.0, "structure_from_learned_potential": {"lattice_angstrom": [[11.424, 0.0, 0.0], [-5.712, 9.894, 0.0], [0.0, 0.0, 28.079]], "sites_fractional": [["W", 0.1477, 0.6576, 0.0584], ["Se", 0.815, 0.325, 0.999], ["Se", 0.815, 0.3246, 0.1178], ["W", 0.3148, 0.9908, 0.0587], ["Se", 0.9813, 0.6584, 0.9991], ["Se", 0.9816, 0.6579, 0.1179], ["W", 0.1478, 0.1583, 0.0584], ["Se", 0.8128, 0.8233, 0.0009], ["Se", 0.8149, 0.8246, 0.1183], ["W", 0.3148, 0.4926, 0.0579], ["Se", 0.9809, 0.1569, 0.9994], ["Se", 0.9822, 0.1589, 0.1178], ["W", 0.4816, 0.8245, 0.0588], ["Se", 0.1475, 0.4913, 0.9987], ["Se", 0.1482, 0.4913, 0.1175], ["W", 0.482, 0.3253, 0.0583], ["Se", 0.1475, 0.9905, 0.9995], ["Se", 0.1473, 0.9912, 0.1173], ["W", 0.6467, 0.657, 0.0593], ["Se", 0.3149, 0.3246, 0.9991], ["Se", 0.3145, 0.3261, 0.1166], ["W", 0.8142, 0.9916, 0.0592], ["Se", 0.4825, 0.6589, 0.9992], ["Se", 0.4801, 0.6574, 0.1182], ["W", 0.6491, 0.158, 0.0584], ["Se", 0.315, 0.8246, 0.9994], ["Se", 0.3143, 0.8243, 0.1178], ["W", 0.8153, 0.4913, 0.0586], ["Se", 0.4816, 0.1577, 0.9994], ["Se", 0.4821, 0.158, 0.1172], ["W", 0.9808, 0.8235, 0.0587], ["Se", 0.6488, 0.4921, 0.9995], ["Se", 0.6479, 0.4903, 0.1181], ["W", 0.9812, 0.3249, 0.0583], ["Se", 0.6487, 0.991, 0.9994], ["Se", 0.6478, 0.9915, 0.1184], ["Al", 0.1748, 0.7473, 0.5276], ["Al", 0.8791, 0.8172, 0.6602], ["Ti", 0.8192, 0.151, 0.3628], ["O", 0.3089, 0.17, 0.2028], ["O", 0.507, 0.7397, 0.3452], ["O", 0.6674, 0.7361, 0.5344], ["O", 0.794, 0.9645, 0.37], ["O", 0.3208, 0.1221, 0.5276], ["O", 0.5222, 0.1149, 0.4507], ["O", 0.022, 0.139, 0.443], ["Al", 0.9235, 0.876, 0.2785], ["O", 0.5242, 0.4216, 0.7916], ["O", 0.2437, 0.3719, 0.3937], ["O", 0.9412, 0.8738, 0.9048], ["O", 0.9283, 0.8311, 0.425], ["O", 0.2064, 0.6438, 0.4896], ["Ti", 0.3591, 0.5377, 0.3598], ["O", 0.359, 0.2059, 0.7549], ["O", 0.7802, 0.5215, 0.3516], ["O", 0.8056, 0.5655, 0.7642], ["Ti", 0.5976, 0.8169, 0.6803], ["O", 0.4348, 0.5327, 0.6072], ["O", 0.8088, 0.3493, 0.762], ["Al", 0.871, 0.077, 0.646], ["Al", 0.0339, 0.7751, 0.4474], ["O", 0.3463, 0.1933, 0.4403], ["O", 0.5817, 0.1718, 0.784], ["O", 0.4912, 0.3838, 0.5421], ["O", 0.1535, 0.6855, 0.5889], ["O", 0.2608, 0.4579, 0.3114], ["O", 0.8781, 0.6985, 0.266], ["O", 0.7126, 0.4872, 0.6093], ["Al", 0.3516, 0.0354, 0.5754], ["O", 0.0241, 0.5779, 0.3038], ["O", 0.2961, 0.9263, 0.7785], ["O", 0.3562, 0.3787, 0.6965], ["Al", 0.3399, 0.4955, 0.6598], ["Ti", 0.6518, 0.3786, 0.7586], ["O", 0.2072, 0.1104, 0.6737], ["Al", 0.4141, 0.9521, 0.6662], ["O", 0.0551, 0.8611, 0.8147], ["O", 0.3673, 0.5159, 0.7835], ["Al", 0.2242, 0.7777, 0.7463], ["O", 0.5287, 0.9194, 0.6925], ["O", 0.9297, 0.4291, 0.5945], ["O", 0.663, 0.2462, 0.5577], ["O", 0.7052, 0.7174, 0.6465], ["O", 0.1921, 0.2103, 0.5835], ["O", 0.5922, 0.4417, 0.2786], ["O", 0.1537, 0.1289, 0.378], ["O", 0.4318, 0.1987, 0.6151], ["Al", 0.4135, 0.0865, 0.7621], ["Al", 0.0269, 0.3936, 0.688], ["O", 0.299, 0.2416, 0.2994], ["Ti", 0.1643, 0.2619, 0.3382], ["O", 0.4581, 0.9797, 0.6046], ["O", 0.1793, 0.4551, 0.5571], ["O", 0.1768, 0.4867, 0.6519], ["Ti", 0.013, 0.2242, 0.8136], ["O", 0.7091, 0.6864, 0.3418], ["Al", 0.6251, 0.0372, 0.4623], ["Ti", 0.5749, 0.7573, 0.4855], ["O", 0.2914, 0.6788, 0.7692], ["Al", 0.8696, 0.5273, 0.6311], ["Al", 0.3137, 0.2727, 0.54], ["Ti", 0.3784, 0.2195, 0.6829], ["O", 0.1625, 0.2946, 0.7714], ["Ti", 0.5816, 0.3357, 0.5815], ["O", 0.7711, 0.8716, 0.2748], ["O", 0.0958, 0.3981, 0.8376], ["O", 0.0481, 0.6945, 0.7515], ["O", 0.8354, 0.223, 0.8424], ["O", 0.0855, 0.9847, 0.2464], ["O", 0.9559, 0.7141, 0.6404], ["Ti", 0.9661, 0.9767, 0.3895], ["O", 0.0295, 0.103, 0.8467], ["Al", 0.7945, 0.9146, 0.7548], ["Ti", 0.2359, 0.4827, 0.5], ["O", 0.416, 0.6206, 0.498], ["O", 0.9911, 0.9146, 0.3346], ["Al", 0.7308, 0.5823, 0.3006], ["Al", 0.1313, 0.0691, 0.6178], ["O", 0.4285, 0.0851, 0.6987], ["Al", 0.2071, 0.2301, 0.4346], ["O", 0.2542, 0.3278, 0.4899], ["Al", 0.4715, 0.3435, 0.3199], ["Al", 0.3438, 0.3541, 0.7622], ["Ti", 0.9285, 0.5107, 0.3595], ["O", 0.9634, 0.2333, 0.6692], ["O", 0.9535, 0.9782, 0.6279], ["O", 0.8902, 0.3434, 0.3688], ["O", 0.4334, 0.6466, 0.6923], ["O", 0.0288, 0.7356, 0.5062], ["O", 0.6198, 0.676, 0.436], ["Ti", 0.3328, 0.0311, 0.4732], ["Ti", 0.6511, 0.5697, 0.399], ["O", 0.2875, 0.6391, 0.3957], ["Al", 0.8213, 0.2587, 0.5687], ["Al", 0.1107, 0.5132, 0.5983], ["O", 0.7634, 0.0984, 0.6029], ["Al", 0.4349, 0.8045, 0.3864], ["O", 0.0647, 0.4591, 0.7459], ["O", 0.2465, 0.8145, 0.6801], ["O", 0.4854, 0.4683, 0.3634], ["O", 0.5413, 0.8726, 0.4355], ["Al", 0.9365, 0.5166, 0.745], ["Al", 0.1931, 0.4808, 0.7867], ["O", 0.6134, 0.7919, 0.7513], ["Al", 0.1331, 0.7894, 0.6327], ["O", 0.0817, 0.4118, 0.4524], ["O", 0.9313, 0.484, 0.6813], ["Al", 0.7468, 0.1861, 0.7868], ["O", 0.7774, 0.9547, 0.69], ["O", 0.5957, 0.3562, 0.702], ["O", 0.6685, 0.1033, 0.329], ["O", 0.6135, 0.9539, 0.5176], ["Al", 0.1411, 0.581, 0.4337], ["O", 0.1885, 0.9464, 0.604], ["O", 0.3829, 0.0573, 0.28], ["Al", 0.6873, 0.8258, 0.3299], ["O", 0.8356, 0.8399, 0.8043], ["Ti", 0.5988, 0.668, 0.5935], ["Al", 0.4394, 0.6728, 0.755], ["O", 0.4022, 0.9251, 0.3627], ["O", 0.6317, 0.4251, 0.4318], ["O", 0.3209, 0.9127, 0.5248], ["O", 0.7838, 0.1446, 0.4315], ["Al", 0.9481, 0.2346, 0.4642], ["O", 0.8957, 0.2377, 0.52], ["O", 0.0254, 0.6282, 0.4118], ["O", 0.901, 0.8393, 0.7216], ["Al", 0.2693, 0.1072, 0.2597], ["O", 0.2028, 0.9077, 0.4382], ["Al", 0.9236, 0.7515, 0.7701], ["O", 0.9862, 0.1966, 0.3313], ["O", 0.8302, 0.0876, 0.774], ["Al", 0.5152, 0.2565, 0.4222], ["O", 0.5725, 0.8175, 0.6092], ["Al", 0.9663, 0.9281, 0.8463], ["Al", 0.6016, 0.9697, 0.5802], ["O", 0.5042, 0.2314, 0.3578], ["Ti", 0.4892, 0.0729, 0.3289], ["H", 0.0822, 0.9903, 0.2119], ["H", 0.3976, 0.2468, 0.1988], ["H", 0.9496, 0.6757, 0.2692], ["H", 0.0867, 0.5514, 0.2919], ["H", 0.933, 0.9362, 0.9253], ["H", 0.1512, 0.8917, 0.8082], ["H", 0.8704, 0.3112, 0.8561], ["H", 0.5634, 0.5107, 0.8051]]}, "structure_after_r2scan": {"lattice_angstrom": [[11.424, 0.0, 0.0], [-5.712, 9.894, 0.0], [0.0, 0.0, 28.079]], "sites_fractional": [["W", 0.1225, 0.6712, 0.0576], ["Se", 0.7905, 0.3388, 0.9978], ["Se", 0.7897, 0.3378, 0.1168], ["W", 0.2896, 0.0047, 0.0578], ["Se", 0.9562, 0.6717, 0.998], ["Se", 0.9561, 0.671, 0.1173], ["W", 0.1228, 0.1713, 0.0578], ["Se", 0.7877, 0.8378, 0.9997], ["Se", 0.7893, 0.8378, 0.1175], ["W", 0.2894, 0.5051, 0.0573], ["Se", 0.9562, 0.1708, 0.9982], ["Se", 0.9567, 0.1721, 0.1174], ["W", 0.4564, 0.8381, 0.0578], ["Se", 0.1227, 0.505, 0.9979], ["Se", 0.1229, 0.5047, 0.117], ["W", 0.4563, 0.3379, 0.0574], ["Se", 0.1227, 0.0046, 0.9983], ["Se", 0.1222, 0.004, 0.1171], ["W", 0.6216, 0.6702, 0.0582], ["Se", 0.2891, 0.3376, 0.998], ["Se", 0.2897, 0.3393, 0.1166], ["W", 0.7895, 0.0056, 0.0582], ["Se", 0.4564, 0.6716, 0.9982], ["Se", 0.4552, 0.671, 0.1173], ["W", 0.6238, 0.1713, 0.057], ["Se", 0.2895, 0.8381, 0.9983], ["Se", 0.2894, 0.8379, 0.1172], ["W", 0.7898, 0.5049, 0.0576], ["Se", 0.4559, 0.1709, 0.9979], ["Se", 0.4585, 0.1713, 0.1162], ["W", 0.9562, 0.8375, 0.0578], ["Se", 0.623, 0.5051, 0.9982], ["Se", 0.6226, 0.5037, 0.1173], ["W", 0.9566, 0.3381, 0.0575], ["Se", 0.6233, 0.0041, 0.998], ["Se", 0.6226, 0.0053, 0.1173], ["Al", 0.1801, 0.7431, 0.5276], ["Al", 0.885, 0.8125, 0.6594], ["Ti", 0.8254, 0.1475, 0.3638], ["O", 0.3064, 0.177, 0.203], ["O", 0.5144, 0.7378, 0.3457], ["O", 0.677, 0.7385, 0.534], ["O", 0.7999, 0.9623, 0.3713], ["O", 0.332, 0.1221, 0.5277], ["O", 0.5288, 0.1128, 0.4509], ["O", 0.0286, 0.1366, 0.4437], ["Al", 0.9311, 0.8762, 0.278], ["O", 0.5295, 0.4141, 0.793], ["O", 0.2504, 0.3691, 0.3943], ["O", 0.9396, 0.847, 0.902], ["O", 0.9342, 0.8282, 0.4248], ["O", 0.2126, 0.6402, 0.4895], ["Ti", 0.3672, 0.5346, 0.3606], ["O", 0.3652, 0.2013, 0.7547], ["O", 0.7842, 0.5167, 0.3521], ["O", 0.8132, 0.5629, 0.7643], ["Ti", 0.6037, 0.8142, 0.6808], ["O", 0.4404, 0.5306, 0.6075], ["O", 0.8167, 0.3471, 0.7622], ["Al", 0.8773, 0.0738, 0.646], ["Al", 0.0398, 0.7714, 0.4469], ["O", 0.3527, 0.1909, 0.4406], ["O", 0.5904, 0.1701, 0.7837], ["O", 0.4997, 0.3848, 0.5425], ["O", 0.161, 0.6824, 0.5889], ["O", 0.2681, 0.4542, 0.3124], ["O", 0.8834, 0.6979, 0.2667], ["O", 0.7191, 0.4796, 0.6108], ["Al", 0.3583, 0.0338, 0.5758], ["O", 0.0258, 0.5729, 0.3025], ["O", 0.3075, 0.9232, 0.778], ["O", 0.3645, 0.3768, 0.6973], ["Al", 0.3477, 0.4935, 0.6607], ["Ti", 0.6601, 0.3771, 0.7594], ["O", 0.2137, 0.1097, 0.6738], ["Al", 0.4204, 0.9493, 0.6664], ["O", 0.0624, 0.8611, 0.8137], ["O", 0.3751, 0.5121, 0.784], ["Al", 0.2319, 0.774, 0.7465], ["O", 0.5358, 0.9179, 0.6925], ["O", 0.9369, 0.4257, 0.5945], ["O", 0.6681, 0.2403, 0.5575], ["O", 0.711, 0.7146, 0.6452], ["O", 0.1986, 0.2065, 0.5828], ["O", 0.599, 0.4378, 0.2793], ["O", 0.1606, 0.1264, 0.3789], ["O", 0.439, 0.1971, 0.6151], ["Al", 0.4225, 0.084, 0.762], ["Al", 0.0348, 0.3896, 0.689], ["O", 0.3053, 0.2386, 0.3006], ["Ti", 0.1717, 0.2599, 0.3385], ["O", 0.4636, 0.9773, 0.6047], ["O", 0.1872, 0.4525, 0.5577], ["O", 0.1845, 0.4841, 0.6526], ["Ti", 0.0203, 0.2197, 0.8144], ["O", 0.7161, 0.6834, 0.3426], ["Al", 0.6309, 0.0352, 0.4628], ["Ti", 0.5821, 0.7572, 0.4862], ["O", 0.2979, 0.6741, 0.7696], ["Al", 0.877, 0.5226, 0.6317], ["Al", 0.3228, 0.2721, 0.5402], ["Ti", 0.3856, 0.2175, 0.6836], ["O", 0.1698, 0.2889, 0.7722], ["Ti", 0.5886, 0.3324, 0.5814], ["O", 0.7784, 0.8712, 0.2764], ["O", 0.1045, 0.3935, 0.8387], ["O", 0.0559, 0.6921, 0.7512], ["O", 0.8438, 0.2202, 0.8423], ["O", 0.092, 0.984, 0.2463], ["O", 0.962, 0.7098, 0.6398], ["Ti", 0.9734, 0.9757, 0.3897], ["O", 0.0327, 0.0964, 0.8478], ["Al", 0.8026, 0.9129, 0.7547], ["Ti", 0.244, 0.4816, 0.5007], ["O", 0.424, 0.6212, 0.5009], ["O", 0.9969, 0.915, 0.3346], ["Al", 0.7372, 0.5795, 0.3009], ["Al", 0.1375, 0.0674, 0.6181], ["O", 0.4361, 0.0835, 0.6984], ["Al", 0.2138, 0.2278, 0.4351], ["O", 0.2616, 0.3261, 0.4902], ["Al", 0.478, 0.3396, 0.3202], ["Al", 0.3511, 0.35, 0.7632], ["Ti", 0.9343, 0.5082, 0.359], ["O", 0.9716, 0.2311, 0.6682], ["O", 0.9593, 0.9748, 0.6278], ["O", 0.8996, 0.343, 0.3693], ["O", 0.4409, 0.6443, 0.6931], ["O", 0.0345, 0.7302, 0.5055], ["O", 0.6211, 0.6717, 0.436], ["Ti", 0.339, 0.0279, 0.4733], ["Ti", 0.6577, 0.5677, 0.3997], ["O", 0.295, 0.6362, 0.3964], ["Al", 0.8274, 0.2552, 0.5693], ["Al", 0.1177, 0.5098, 0.5991], ["O", 0.7689, 0.0951, 0.6033], ["Al", 0.4413, 0.8024, 0.3863], ["O", 0.0716, 0.4541, 0.7469], ["O", 0.2533, 0.8118, 0.6801], ["O", 0.4918, 0.4649, 0.3635], ["O", 0.5474, 0.8719, 0.4355], ["Al", 0.9444, 0.5145, 0.7457], ["Al", 0.2007, 0.4765, 0.7878], ["O", 0.6205, 0.7898, 0.7512], ["Al", 0.1397, 0.7863, 0.6328], ["O", 0.0879, 0.4081, 0.4531], ["O", 0.9403, 0.481, 0.6817], ["Al", 0.7554, 0.1845, 0.7871], ["O", 0.7833, 0.9516, 0.6899], ["O", 0.6025, 0.3538, 0.7028], ["O", 0.6757, 0.1017, 0.3299], ["O", 0.6183, 0.9516, 0.518], ["Al", 0.1471, 0.5765, 0.4337], ["O", 0.195, 0.9441, 0.6044], ["O", 0.3922, 0.061, 0.2793], ["Al", 0.6943, 0.8231, 0.3308], ["O", 0.8423, 0.8367, 0.8033], ["Ti", 0.6027, 0.6685, 0.593], ["Al", 0.4469, 0.6693, 0.7561], ["O", 0.4079, 0.9227, 0.3619], ["O", 0.6368, 0.4223, 0.4321], ["O", 0.3246, 0.9096, 0.5247], ["O", 0.7904, 0.1428, 0.4323], ["Al", 0.9555, 0.232, 0.4652], ["O", 0.9027, 0.2336, 0.5209], ["O", 0.0331, 0.6254, 0.4113], ["O", 0.9075, 0.8349, 0.7205], ["Al", 0.2756, 0.1079, 0.2586], ["O", 0.2082, 0.9055, 0.4381], ["Al", 0.9312, 0.75, 0.7698], ["O", 0.9934, 0.1935, 0.3325], ["O", 0.8376, 0.0854, 0.7737], ["Al", 0.5213, 0.2535, 0.4225], ["O", 0.5758, 0.8151, 0.6093], ["Al", 0.9696, 0.9212, 0.847], ["Al", 0.6069, 0.9682, 0.5806], ["O", 0.5101, 0.2278, 0.3583], ["Ti", 0.4955, 0.071, 0.3284], ["H", 0.0876, 0.9927, 0.2119], ["H", 0.3903, 0.2585, 0.1972], ["H", 0.954, 0.6735, 0.2666], ["H", 0.0754, 0.5371, 0.2862], ["H", 0.8896, 0.867, 0.9248], ["H", 0.1581, 0.8901, 0.8088], ["H", 0.877, 0.3051, 0.8586], ["H", 0.5648, 0.4985, 0.8099]]}, "definitions": "The barrier for holes is the channel's valence edge less the insulator's, and that for electrons is the insulator's conduction edge less the channel's. By our own rule, the glass's valence edge passes over one filled level for every 20 anions, which in oxides usually puts it 0.2 to 0.7 eV under the highest, and with nitrogen can put it further. Its conduction edge passes over up to as many empty levels that are spread over fewer than ten atoms.", "run_times": ["r²SCAN and HSE06 on the channel in our DFT code, 2 runs (3 to 12 atoms): 24 to 45 s each on 16 vCPUs (AMD EPYC, Intel Xeon).", "melt, quench and vibrations of the glass with PET-MAD, 6 runs (114 atoms): 2,612 to 3,048 s each on 4 vCPUs (AMD EPYC).", "r²SCAN relaxation of the glass in our DFT code, 6 runs (114 atoms): 104 to 600 s each on 16 vCPUs (AMD EPYC, Intel Xeon).", "levels of the glass in our DFT code, once with HSE06 and twice with dielectric-dependent PBE0, 6 runs (114 atoms): 201 to 953 s each on 16 vCPUs (AMD EPYC).", "melt and quench of the film with PET-MAD, 16 runs (150 atoms): 995 to 2,243 s each on 4 vCPUs (AMD EPYC, Intel Xeon).", "relaxation of the sheet on the film with PET-MAD and D3, 16 runs (186 atoms): 412 to 1,109 s each on 4 vCPUs (AMD EPYC).", "r²SCAN+rVV10 relaxation of the stack in our DFT code, 16 runs (186 atoms): 77 to 430 s each on 16 vCPUs (AMD EPYC, Intel Xeon)."]}